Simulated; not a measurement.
{"formula": "LiNbO3", "space_group": "R3c", "property": "a dopant's or impurity's charge states, levels and formation energy", "of": {"defect": "Na on Li's site"}, "series": ["Guests on Li's site in LiNbO3 (R3c)", "Na on Li's site in different crystals"], "results": {"r²SCAN": {"method": {"name": "r²SCAN supercell at one k-point, searched from several starting structures in PBEsol, corrected for its size, and set against HSE06's band edges, with the energies of the states that are stable or nearly so from a larger supercell of 190 atoms", "program": "VASP 6.6.1 for the supercells and the alignment of the band edges, and our DFT code for the host's permittivities, gap in HSE06 and competing phases, with our own scripts for the search, the relaxations and the size correction", "known_error": "As it's run here, against 16 measured levels of s and p elements on a site (12 in Si or Ge), this method was 0.09 eV off on average, or 7% of the gap (34% at worst), where guessing mid-gap is 31% off. That passed our mark. It gave no value for 2 more. The tests of the method as it's run here weren't blind: the calculation, and our rules for which values count, were refined after results on those cases had been seen, though nothing was fitted to them. Formation energies were checked only for 8 interstitial 3d metals in Si, and were 0.43 eV (16%) from measured ones on average, and mostly too low.", "formation_energies": "They are VASP's, all lowered by 0.06 eV, which is our DFT code's difference from it on single points at a charge of 0, each with its own elements. That is because VASP's PAW files here are lighter. At a charge of +3 the shifted energy still lies about 0.13 eV above our DFT code's."}, "values": {"host_band_gap_in_HSE06_eV": 5.03, "stable_charges": null, "transition_levels": [{"charges": "+3/+2", "above_valence_band_eV": null, "below_conduction_band_eV": null}, {"charges": "+2/0", "above_valence_band_eV": null, "below_conduction_band_eV": null}], "formation_energy_with_fermi_level_at_valence_band_top_eV": {"+3": -2.37, "+2": null, "0": 0.43}, "formation_energy_with_fermi_level_in_mid_gap_eV": 0.43, "growth_for_these_energies": {"favours_the_defect": "most", "chemical_potentials_from_elements_at_0_K_eV": {"Na": -2.69, "Li": -2.97}, "in_equilibrium_with": ["solid NaNbO₃ from the Materials Project"]}, "unpaired_electrons": {"+3": 1, "+2": 0, "0": 0}}, "bader_charges": {"method": "Bader's partition of r²SCAN's density in our DFT code, on VASP's structures and spins, in units of e. They are usually much smaller than formal charges.", "by_the_cell's_charge": {"+4": {"guest": 0.87, "atom_that_it_replaces": 0.91, "nearest_neighbours": [{"element": "O", "count": 6, "mean_charge": -0.97}]}, "+3": {"guest": 0.88, "atom_that_it_replaces": 0.91, "nearest_neighbours": [{"element": "O", "count": 5, "mean_charge": -0.91}]}, "0": {"guest": 0.86, "atom_that_it_replaces": 0.91, "nearest_neighbours": [{"element": "O", "count": 6, "mean_charge": -1.25}]}}}, "second_code": {"method": "Our DFT code repeated the stable states in r²SCAN as single points on VASP's structures and spins, with its own PAW files and its own energies of the elements. It then searched each for a lower electronic state, with the spin free and the atoms held. The structures, the band edges, any change in a larger supercell and any hydrogen-like estimate are taken from the first calculation, so those aren't checked.", "formation_energy_from_the_elements_in_mid_gap": {"VASP_eV": 0.77, "dft_eV": 0.72, "difference_as_percent": -7.4}, "search_by_charge": {"+4": "It found no state more than 0.05 eV lower.", "+3": "It found no state more than 0.05 eV lower.", "0": "It found no state more than 0.05 eV lower."}}}, "HSE06": {"method": {"name": "HSE06 supercell at one k-point, with the atoms relaxed from where r²SCAN left them after a search in PBEsol, and also from where the other hybrid did, and corrected for its size, with r²SCAN's changes of energy in a larger supercell of 190 atoms", "program": "Our DFT code, after the semilocal runs in VASP 6.6.1, with our own scripts for the search, the relaxations and the size correction", "known_error": "As it's run here, against 18 measured levels of s and p elements on a site (13 in Si or Ge), this method was 0.08 eV off on average, or 9% of the gap (36% at worst), and mostly too high, where guessing mid-gap is 32% off. That passed our mark. The tests of the method as it's run here weren't blind: the calculation, and our rules for which values count, were refined after results on those cases had been seen, though nothing was fitted to them."}, "values": {"host_band_gap_eV": 5.13, "stable_charges": null, "transition_levels": null}}, "DD-RSH-CAM": {"method": {"name": "DD-RSH-CAM supercell at one k-point, with the atoms relaxed from where r²SCAN left them after a search in PBEsol, and also from where the other hybrid did, and corrected for its size, with r²SCAN's changes of energy in a larger supercell of 190 atoms", "program": "Our DFT code, after the semilocal runs in VASP 6.6.1, with our own scripts for the search, the relaxations and the size correction", "known_error": "As it's run here, against 16 measured levels of s and p elements on a site (13 in Si or Ge), this method was 0.10 eV off on average, or 10% of the gap (42% at worst), and mostly too high, where guessing mid-gap is 31% off. That passed our mark. It gave no value for 2 more. The tests of the method as it's run here weren't blind: the calculation, and our rules for which values count, were refined after results on those cases had been seen, though nothing was fitted to them."}, "values": {"host_band_gap_eV": 6.19, "stable_charges": null, "transition_levels": [{"charges": "0/-1", "above_valence_band_eV": 5.64, "below_conduction_band_eV": 0.56}]}}}, "formation_energy_from_the_elements_in_mid_gap": {"about": "The guest comes from its element at 0 K, and any atom that it replaces returns to its own, so no compound limits their chemical potentials. The Fermi level is in the middle of HSE06's gap, and each method has its own lowest charge there. The elements have r²SCAN's structures and magnetic orders in each method, but for weak moments and moves worth under 0.05 eV, and any change that r²SCAN found in a larger supercell is added in each. Unless it's noted otherwise, the r²SCAN and rev-vdW-DF2 values are VASP's, shifted by our DFT code's difference from it on single points in r²SCAN. The HSE06 value comes from the same code and supercells as its levels, with no dispersion forces. The rev-vdW-DF2 value comes from single points in VASP on r²SCAN's structures and spins, at each charge within 0.5 eV of the lowest in r²SCAN. HSE06's and rev-vdW-DF2's formation energies haven't been checked against measurements.", "r²SCAN": {"program": "VASP, shifted towards our DFT code", "charge": 0, "energy_eV": 0.72}, "HSE06": {"program": "our DFT code", "charge": 0, "energy_eV": 0.78, "by_charge_with_fermi_level_at_valence_band_top_eV": {"0": 0.78}}, "rev-vdW-DF2": {"program": "VASP, shifted towards our DFT code", "charge": 0, "energy_eV": 0.88}, "agreement": {"on_the_sign": "they agree", "spread_eV": 0.16, "spread_as_percent_of_the_mean_size": 20}}, "explaining_quantities": {"about": "These are for the first supercell, and the charges that came out stable, except those whose energy is only an estimate. Each functional relaxes from the last one's structure, and stops once it's predicted to gain under 8 meV more (16 in r²SCAN, after its first step), so distances may be a few hundredths of an Å off its own minimum, or still the last one's. One k-point can split bonds that should be equal, by as much as 6% for a soft centre in a narrow gap, and so a splitting of that size doesn't show a real distortion. A guest's move off its site may be false too. Orbitals are Kohn–Sham ones at the supercell's one k-point, which misses the band edges, and count from that functional's own valence-band top with no correction for the cell's charge, so they aren't transition levels. The nearest atoms needn't all be bonded.", "host_band_edges_on_r²SCAN's_structure_with_the_mean_potentials_aligned": {"r²SCAN": {"valence_band_top_eV": 0.0, "conduction_band_bottom_eV": 3.94}, "HSE06": {"valence_band_top_eV": -0.71, "conduction_band_bottom_eV": 4.32}}, "host_static_permittivity_in_r²SCAN_principal_values": [24.3, 39.6, 39.6], "r²SCAN": {"moments_and_shares": "within VASP's atomic spheres", "nearest_atoms_of_the_replaced_atom_Å": {"O": [2.03, 2.03, 2.03, 2.23, 2.23, 2.23]}, "by_charge": {"+4": {"is_settled": false, "nearest_atoms_Å": {"O": [2.12, 2.14, 2.19, 2.24, 2.27, 2.28]}, "guest_off_its_site_Å": 0.23, "largest_move_of_a_host_atom_Å": 1.98, "the_cell's_moment_μB": 0, "highest_filled_orbital": {"eV": 0.11, "percent_on_the_guest": 0}, "lowest_empty_orbital": {"eV": 3.53, "percent_on_the_guest": 0}}, "+3": {"is_settled": false, "nearest_atoms_Å": {"O": [2.09, 2.15, 2.16, 2.45, 2.48, 2.75]}, "guest_off_its_site_Å": 0.6, "largest_move_of_a_host_atom_Å": 1.14, "the_cell's_moment_μB": 1, "moment_on_the_guest_μB": 0.0, "highest_filled_orbital": {"eV": 0.1, "percent_on_the_guest": 0}, "lowest_empty_orbital": {"eV": 1.11, "percent_on_the_guest": 1}}, "0": {"is_settled": false, "no_atom_moved_in_this_functional": true, "nearest_atoms_Å": {"O": [2.14, 2.14, 2.15, 2.32, 2.33, 2.34]}, "guest_off_its_site_Å": 0.12, "largest_move_of_a_host_atom_Å": 0.16, "the_cell's_moment_μB": 0, "highest_filled_orbital": {"eV": -0.06, "percent_on_the_guest": 0}, "lowest_empty_orbital": {"eV": 3.9, "percent_on_the_guest": 0}}}}, "HSE06": {"moments_and_shares": "Hirshfeld's and Voronoi's, in our DFT code", "nearest_atoms_of_the_replaced_atom_Å": {"O": [2.06, 2.06, 2.06, 2.24, 2.25, 2.25]}, "by_charge": {"+4": {"is_settled": false, "nearest_atoms_Å": {"O": [2.1, 2.17, 2.21, 2.27, 2.31, 2.38, 2.61]}, "guest_off_its_site_Å": 0.31, "largest_move_of_a_host_atom_Å": 2.03, "the_cell's_moment_μB": 0, "highest_filled_orbital": {"eV": 0.17, "percent_on_the_guest": 0}, "lowest_empty_orbital": {"eV": 5.01, "percent_on_the_guest": 0}}, "0": {"is_settled": false, "nearest_atoms_Å": {"O": [2.18, 2.18, 2.18, 2.37, 2.37, 2.37]}, "guest_off_its_site_Å": 0.14, "largest_move_of_a_host_atom_Å": 0.17, "the_cell's_moment_μB": 0, "highest_filled_orbital": {"eV": -0.05, "percent_on_the_guest": 0}, "lowest_empty_orbital": {"eV": 5.21, "percent_on_the_guest": 0}}}}, "DD-RSH-CAM": {"moments_and_shares": "Hirshfeld's and Voronoi's, in our DFT code", "nearest_atoms_of_the_replaced_atom_Å": {"O": [2.08, 2.08, 2.08, 2.25, 2.26, 2.26]}, "by_charge": {"+4": {"is_settled": false, "nearest_atoms_Å": {"O": [2.07, 2.16, 2.2, 2.24, 2.31, 2.4]}, "guest_off_its_site_Å": 0.31, "largest_move_of_a_host_atom_Å": 2.05, "the_cell's_moment_μB": 0, "highest_filled_orbital": {"eV": 0.17, "percent_on_the_guest": 0}, "lowest_empty_orbital": {"eV": 6.07, "percent_on_the_guest": 0}}, "0": {"is_settled": false, "nearest_atoms_Å": {"O": [2.19, 2.19, 2.19, 2.37, 2.37, 2.37]}, "guest_off_its_site_Å": 0.13, "largest_move_of_a_host_atom_Å": 0.16, "the_cell's_moment_μB": 0, "highest_filled_orbital": {"eV": -0.05, "percent_on_the_guest": 0}, "lowest_empty_orbital": {"eV": 6.27, "percent_on_the_guest": 0}}, "-1": {"is_settled": false, "nearest_atoms_Å": {"O": [2.18, 2.19, 2.2, 2.38, 2.39, 2.41]}, "guest_off_its_site_Å": 0.17, "largest_move_of_a_host_atom_Å": 0.2, "the_cell's_moment_μB": 1, "moment_on_the_guest_μB": 0.0, "highest_filled_orbital": {"eV": 4.77, "percent_on_the_guest": 0}, "lowest_empty_orbital": {"eV": 6.1, "percent_on_the_guest": 0}}}}}, "structure": {"host": {"relaxed_in": "r²SCAN", "relaxed_by": "our DFT code", "cell": {"a": 5.138, "c": 13.884}, "sites": [["Li", "6a", 0, 0, 0], ["Nb", "6a", 0, 0, 0.2181], ["O", "18b", 0.0448, 0.3435, 0.2812]], "starting_structure": "a measured one from the Crystallography Open Database"}, "defect_in_r²SCAN": {"supercell_vectors_Å": [[-5.138, -8.899, 0.0], [-10.275, 0.0, 0.0], [-5.138, -2.966, -9.256]], "the_16_nearest_atoms_from_the_guest_by_charge_Å": {"+4, not settled": [["O", 0.76, 0.85, -1.78], ["O", -0.71, -1.82, -0.87], ["O", -1.46, 0.26, 1.6], ["O", 0.83, -1.41, 1.53], ["O", 1.1, 1.35, 1.46], ["O", 1.95, 0.34, -1.14], ["O", -2.73, 0.22, -0.79], ["Nb", 0.21, 0.06, 2.96], ["Nb", 0.21, -2.96, 0.64], ["Nb", -2.56, 1.57, 0.76], ["Nb", -2.34, -1.43, -1.73], ["Nb", 2.8, 1.62, 0.65], ["O", 1.78, -2.74, -0.81], ["O", -1.42, -0.08, -3.13], ["Li", -2.31, -1.45, 2.2], ["O", 1.87, 2.96, -0.76]], "+3, not settled": [["O", -0.93, -1.85, -0.25], ["O", 2.12, 0.25, -0.24], ["O", -0.26, 2.03, 0.69], ["O", 0.67, 1.71, 1.63], ["O", 0.68, -1.2, 2.06], ["O", -1.6, 0.26, 2.22], ["O", 1.01, -1.21, -2.4], ["O", 0.62, 1.65, -2.3], ["O", -1.62, -0.05, -2.44], ["O", -2.94, 0.24, -0.15], ["Nb", 0.05, -2.84, 1.29], ["Nb", -2.58, -1.43, -1.1], ["O", 1.64, -2.68, -0.13], ["Nb", 2.66, -1.4, -1.08], ["Li", 0.02, -2.81, -1.75], ["Nb", 0.03, 0.1, -3.36]], "0, not settled": [["O", -1.09, 1.72, -0.67], ["O", -0.95, -1.8, -0.66], ["O", 2.04, 0.09, -0.67], ["O", 0.66, -1.45, 1.69], ["O", -1.6, 0.16, 1.7], ["O", 0.92, 1.31, 1.7], ["Nb", -0.01, -3.0, 0.81], ["Nb", 2.6, 1.5, 0.81], ["Nb", -2.6, 1.51, 0.81], ["Nb", 0.0, 0.0, 3.11], ["O", 1.58, -2.82, -0.6], ["O", 1.65, 2.79, -0.6], ["O", -3.24, 0.05, -0.61], ["O", 0.98, -1.35, -2.9], ["O", 0.68, 1.53, -2.9], ["O", -1.67, -0.18, -2.91]]}}}, "notes": {"on all the methods": ["Charges from +4 to −2 were calculated, in a supercell of 80 atoms whose images lie 10.3 Å apart. There, at one mean-value k-point, away from Γ, VASP relaxed 99 defect structures with PBEsol, and then, with r²SCAN, the best at each charge that the defect held. A relaxation stops, often at its first step in the second functional, once it is predicted to gain under 4 meV more in the first or 8 meV in the second (16 after its first step), and that gain is counted. One that runs out of steps may have up to 50 meV left. The size correction (after Kumagai and Oba) uses a static permittivity of 24 to 40 by axis. Of the structures in PBEsol, 52 began from random distortions, at charges of +4, +3, +2, 0 and −1, and 38 of these came to no usable end. Where PBEsol left other forms near the best there, the lowest few were relaxed in r²SCAN too. Last, three in PBEsol began from the best structure of a nearby charge. That stage, with its finds carried to nearby charges, lowered the first supercell's own state by 0.07 eV at +3. Since the first supercell's size can decide between close structures, one more of them, at a charge of +3, was relaxed in r²SCAN in a larger one too. No clearly lower state came of that.", "An electron that might trap itself beside it wasn't sought.", "This Na has no valence electron left to give once the defect's charge is 0, so at +4 the further holes are on the host's atoms.", "Only the nearest neighbours are listed, so longer bonds may be left out.", "Every value leaves out spin–orbit coupling, which in r²SCAN narrows the host's gap by 0.04 eV (1%).", "The host was relaxed with its symmetry kept. On a coarser k-mesh that both codes took, VASP's gap with the supercell's PAW files differs from our DFT code's in HSE06 by −0.108 eV (−2.2%), and in DD-RSH-CAM by −0.125 eV (−2.1%). The conduction-band bottom is set by our DFT code's gap, so depths below it from VASP's cells would change by as much against VASP's own.", "DD-RSH-CAM's share of exact exchange comes from the electronic permittivity in r²SCAN, and wasn't made self-consistent. Fitted to the screening in the random-phase approximation on r²SCAN's bands, its inverse range is 1.40 Å⁻¹.", "The search can still miss a lower structure. In 91 settled defects of a random sample, twelve further random starting structures at each charge that they held lowered the least energy at some Fermi level by over 0.1 eV in 11, in r²SCAN's first supercell. The median of those falls was 0.4 eV (17% of the gap), and the largest 1.9 eV. Counting unstable charges too, 27 of 424 states fell by over 0.1 eV. This record's values include no such further random structures.", "At a charge of +3, the stage with random starts replaced the search's earlier state, for a gain of under 0.5 eV. That earlier state may not have gone on to any larger supercell or hybrid, where it could be the lower. ", "To scale any error here, 0.1 eV is 2% of this crystal's gap in HSE06. The tests and other runs of ours that the methods' notes cite mostly used earlier builds of the programs."], "on r²SCAN": ["Aligned by the mean electrostatic potential, HSE06's valence-band top lies 0.71 eV below r²SCAN's, and its conduction-band bottom 0.38 eV above r²SCAN's, whose gap is 3.94 eV with the supercell's settings. Unless it is said below, a deep level stays put while those edges move, so its depth changes by that edge's shift.", "With r²SCAN, VASP also relaxed the states that are stable or nearly so in a larger supercell, of 190 atoms whose images lie 13.7 Å apart, and corrected them likewise. That changed their energies by +0.24 eV at +4, +0.20 eV at +3, +0.06 eV at +2, +0.01 eV at +1 with the hole trapped, −0.02 eV at 0 and +0.09 eV at −1. The results include those changes, while the structures and the relaxation that follows a capture are the first cell's. Any other charge takes the change of the nearest one that was repeated without a trapped carrier. Counting from the valence-band top, the first cell alone gave (+4/+3) at 0.90 eV; (+3/0) at 1.00 eV; (0/−1) at 4.81 eV. Not all of that is settled.", "At a charge of 0, it has 6 O at 2.14 to 2.34 Å, where Li had 6 O at 2.05 to 2.24 Å. At a charge of +3, with one unpaired electron and 81% of the atoms' spin on two O, it has 5 O at 2.09 to 2.48 Å, where Li had 6 O at 2.05 to 2.24 Å (of which 1 O is now 2.75 Å away), and lies 0.6 Å off the site, and one O atom has moved 1.1 Å off its site, and two O have formed a bond of 1.36 Å. At a charge of +4, it has 6 O at 2.12 to 2.28 Å, where Li had 6 O at 2.05 to 2.24 Å, and one O atom has moved 2.0 Å off its site, and two O have formed a bond of 1.45 Å.", "The following capture's numbers are only for information, and aren't settled, since the energy of one of its two charges isn't. At a charge of +3 the defect can capture an electron from the conduction-band bottom, which frees 3.85 eV. Of that relaxation, 0.32 eV is the correction for the cell's size, mostly for the ions' polarisation beyond it. The motion and its forces are only those within the cell. By the forces that set off that motion, the phonons' mean energy is 77 meV, and so the Huang–Rhys factor is 16. That makes the band 0.73 eV wide at half its height in the cold, and 0.77 eV at 300 K. The two states' parabolas cross 1.3 eV up, which is the classical barrier to capture without light. Any error in HSE06's gap passes into these energies. This capture is at the level (+3/+2), 1.18 eV above the valence-band top and 3.85 eV below the conduction-band bottom. That isn't among the levels above, since the state at a charge of +2 misses being stable by 0.24 eV where it comes nearest. In that state, it has 5 O at 2.09 to 2.33 Å, where Li had 6 O at 2.05 to 2.24 Å (of which 1 O is now 2.56 Å away), and lies 0.4 Å off the site, and one O atom has moved 1.0 Å off its site, and two O have formed a bond of 1.48 Å.", "These further numbers aren't settled. A state at a charge of −1 isn't counted, since a carrier is too loosely held for this method to be trusted on its energy. If it is counted, then by r²SCAN's own states, at +4, +3, +2, 0 and −1, without the trapped one, (0/−1) lies 0.12 eV below the conduction-band bottom. A carrier in a wide orbital is counted from its band edge there, and moves with it from r²SCAN to HSE06. The energy of so spread an electron depends on the cell. At its one k-point, the perfect crystal's lowest empty level lies 0.00 eV above the conduction-band bottom.", "The closed shell at a charge of +2 came out unstable beside a stable open one, from whose structure it may not have been started. So a lower form or spin of it may have been missed, and its energy and levels aren't settled. At a charge of +4, some of the holes are in a bond between the host's own O atoms. In r²SCAN the lowest such bond that we found in the perfect crystal, calculated likewise, has its own level (+2/0) 0.97 eV above the valence-band top. The defect's state in r²SCAN lies 0.20 eV higher than it would with such holes in such bonds far away, so they are taken as the host's, and that method counts no charge from +4 up. Whether a charge more positive than +3 is stable isn't known, since that turns on an energy that this method can't give.", "These numbers aren't settled, and are only for information. The charges that came out stable are +4, +3 and 0. With the Fermi level at the valence-band top, the formation energy came out at −3.23 eV at a charge of +4 and −1.19 eV at +2. Counted from the valence-band top, the runs put the level (+4/+3) at 0.86 eV and the level (+3/0) at 0.93 eV.", "With the Fermi level at the valence-band top, the formation energy is −0.28 eV at a charge of +1. By these runs that charge is never stable.", "O₂ is taken as no richer than at 1000 K and 1 bar, and all else is at 0 K. With the Fermi level less than 0.79 eV above the valence-band top its energy is below zero, so it would form until it had pushed the Fermi level back.", "In such a compound of Nb, HSE06's gap may be too wide as well as too narrow, and the levels' depths err with it. The edges' error also passes into the formation energies of charged states, and of those with a shallow or localised carrier.", "At a charge of +3, some of the holes are in a bond between the host's own O atoms. In r²SCAN the lowest such bond that we found in the perfect crystal, calculated likewise, has its own level (+2/0) 0.97 eV above the valence-band top.", "The chemical potentials rest on energies at 0 K in r²SCAN, by our DFT code, of the elements, the host and any competing phases, each relaxed within its symmetry and searched for lower magnetic states in small cells. Those phases were picked from lists of known and predicted crystals by earlier calculations and learned potentials' estimates, so one may have been missed. Unmeasured cells that seem to be only the host with a little of the guest weren't counted.", "The formation energy depends only on the difference between the two chemical potentials, and other pairs may give the same.", "Between the charges +4 and +3 this Na's Bader charge changes by only 0.01 e, so the carriers that make that difference probably lie mostly on the host's atoms.", "Between the charges +3 and 0 this Na's Bader charge changes by only 0.02 e, so the carriers that make that difference probably lie mostly on the host's atoms."], "on HSE06": ["Our DFT code then relaxed the perfect cell and seven of the defect's structures in HSE06, on the same lattice. The perfect cell's atoms moved by up to 0.06 Å, which gained 0.96 eV, and the defect's structures were given the same moves beforehand. The valence-band top and the gap of 5.13 eV are HSE06's by our DFT code for the crystal's own cell, whose atoms were relaxed likewise, but on a k-mesh and with its symmetry kept. That widened the gap by 0.10 eV.", "The study in r²SCAN has these doubts. The closed shell at a charge of +2 came out unstable beside a stable open one, from whose structure it may not have been started. So a lower form or spin of it may have been missed, and its energy and levels aren't settled. At a charge of +4, some of the holes are in a bond between the host's own O atoms. In r²SCAN the lowest such bond that we found in the perfect crystal, calculated likewise, has its own level (+2/0) 0.97 eV above the valence-band top. The defect's state in r²SCAN lies 0.20 eV higher than it would with such holes in such bonds far away, so they are taken as the host's, and that method counts no charge from +4 up. Whether a charge more positive than +3 is stable isn't known, since that turns on an energy that this method can't give. The hybrid started only from its structures and what those became in the other hybrid, so a level beside a charge of +2 isn't settled here either.", "At a charge of +4, some of the holes are in a bond between the host's own O atoms. In HSE06 the lowest such bond that we found in the perfect crystal, calculated likewise, has its own level (+2/0) 1.07 eV above the valence-band top. The defect's state in HSE06 lies about as low as it would with such holes in such bonds far away, so they are taken as the host's, and that method counts no charge from +4 up. Whether a charge more positive than 0 is stable isn't known.", "At each structure's end our DFT code searched for a lower electronic state, with the net spin free. The atoms were held in that search, so it can miss a state that is lower only once they have moved. For the states that count it found none more than 0.03 eV lower.", "At a charge of +4 the defect was also relaxed from the structure and spin that it has in DD-RSH-CAM, which gave the state that counts, whose gain on relaxing is from there.", "With r²SCAN, VASP also relaxed the states that are stable or nearly so in a larger supercell, of 190 atoms whose images lie 13.7 Å apart, and corrected them likewise. That changed their energies by +0.24 eV at +4, +0.20 eV at +3, +0.06 eV at +2, +0.01 eV at +1, −0.02 eV at 0 and +0.09 eV at −1. HSE06 wasn't run in that cell, and its energies at those charges are given the same changes. Any other charge takes the change of the nearest one that was repeated without a trapped carrier. Where its own hole is spread and not trapped, that state takes the change of the one without it.", "As the Fermi level rises through the gap, the defect's charge seems to go from +4 to 0. (+4/0) isn't settled, and came out 1.07 eV above the valence-band top and 4.06 eV below the conduction-band bottom. It takes more than one electron at once (negative U), and there the charge +3 lies 0.04 eV higher, +2 lies 0.34 eV higher and +1 lies 0.38 eV higher. No negative state was found to be stable in the gap.", "Counting from the valence-band top, the study from r²SCAN's energies, in HSE06's gap of 5.03 eV on r²SCAN's structure, has (+4/+3) at 0.86 eV; (+3/0) at 0.93 eV. Not all of that study's levels are settled.", "At a charge of 0, it has 6 O at 2.18 to 2.37 Å, where Li had 6 O at 2.09 to 2.26 Å. At a charge of +4, it has 6 O at 2.10 to 2.38 Å, where Li had 6 O at 2.09 to 2.26 Å, and lies 0.3 Å off the site, and one O atom has moved 2.0 Å off its site, and two O have formed a bond of 1.41 Å.", "At a charge of +2 it can rearrange, but the best such structure that was found misses being stable by 0.34 eV where it comes nearest: it has 5 O at 2.10 to 2.36 Å, where Li had 6 O at 2.09 to 2.26 Å (of which 1 O is now 2.66 Å away), and lies 0.4 Å off the site, and one O atom has moved 1.0 Å off its site, and two O have formed a bond of 1.45 Å.", "The defect's own relaxation in HSE06 gained 0.08 eV at +4, 0.36 eV at +3, 0.13 eV at +2, 0.05 eV at +1 and 0.01 eV at 0.", "The following capture's numbers are only for information, and aren't settled, since one of its two states isn't counted as stable. At a charge of +4 the defect can capture an electron from the conduction-band bottom, which frees 4.02 eV. Its luminescence isn't settled, since with the atoms held the charge of +3 didn't stay on the defect, so these numbers are only for information. The atoms then rearrange, by 13.0 amu^½ Å in mass-weighted distance, and give 3.66 eV to phonons, so the emission peaks at 0.37 eV. An atom moves by 1.5 Å or more, even to the nearest copy of the final structure. By the forces that set off that motion, the phonons' mean energy is 16 meV, and so the Huang–Rhys factor is 233. That makes the band 0.56 eV wide at half its height in the cold, and 1.04 eV at 300 K. The two states' parabolas cross 0.01 eV up, which is the classical barrier to capture without light. Any error in HSE06's gap passes into these energies. This capture is at the level (+4/+3), 1.11 eV above the valence-band top and 4.02 eV below the conduction-band bottom. That isn't among the levels above, since the state at a charge of +3 misses being stable by 0.04 eV where it comes nearest. In that state, with one unpaired electron and 91% of the atoms' spin on two O, it has 5 O at 2.11 to 2.56 Å, where Li had 6 O at 2.09 to 2.26 Å (of which 1 O is now 2.88 Å away), and lies 0.7 Å off the site, and one O atom has moved 1.2 Å off its site, and two O have formed a bond of 1.31 Å.", "These further numbers aren't settled. A state at a charge of −1 isn't counted, since a carrier is held only weakly or loosely, and a distortion that wasn't calculated might trap it. If it is counted, then by HSE06's own states, at +4, +3, +2, +1, 0 and −1, (0/−1) lies 0.27 eV below the conduction-band bottom. The energy of so spread an electron depends on the cell. At its one k-point, the perfect crystal's lowest empty level lies 0.10 eV above the conduction-band bottom, and the electron gains up to 0.15 eV by exchange with itself.", "In such a compound of Nb, HSE06's gap may be too wide as well as too narrow, and the levels' depths err with it."], "on DD-RSH-CAM": ["Our DFT code then relaxed the perfect cell and seven of the defect's structures in DD-RSH-CAM, on the same lattice. The perfect cell's atoms moved by up to 0.08 Å, which gained 1.75 eV, and the defect's structures were given the same moves beforehand. The valence-band top and the gap of 6.19 eV are DD-RSH-CAM's by our DFT code for the crystal's own cell, whose atoms were relaxed likewise, but on a k-mesh and with its symmetry kept. That widened the gap by 0.16 eV. DD-RSH-CAM's share of exact exchange falls from 100% at short range to 20% at long range, which is the inverse of the crystal's electronic permittivity, and is half way between at 0.3 Å. Where a band edge is made of d levels whose shell isn't full, DD-RSH-CAM's gap can be far too wide: by 1 to 3 eV in the monoxides from MnO to NiO (Liu et al., 2020, J. Phys.: Condens. Matter 32, 015502). In our tests it is 0.7 eV too wide in TiO₂, whose shell is empty, and in LiCoO₂, whose cobalt has no moment, it is 6.5 eV where HSE06 gives 4.2.", "The study in r²SCAN has these doubts. The closed shell at a charge of +2 came out unstable beside a stable open one, from whose structure it may not have been started. So a lower form or spin of it may have been missed, and its energy and levels aren't settled. At a charge of +4, some of the holes are in a bond between the host's own O atoms. In r²SCAN the lowest such bond that we found in the perfect crystal, calculated likewise, has its own level (+2/0) 0.97 eV above the valence-band top. The defect's state in r²SCAN lies 0.20 eV higher than it would with such holes in such bonds far away, so they are taken as the host's, and that method counts no charge from +4 up. Whether a charge more positive than +3 is stable isn't known, since that turns on an energy that this method can't give. The hybrid started only from its structures and what those became in the other hybrid, so a level beside a charge of +2 isn't settled here either.", "At a charge of +4, some of the holes are in a bond between the host's own O atoms. In DD-RSH-CAM the lowest such bond that we found in the perfect crystal, calculated likewise, has its own level (+2/0) 1.80 eV above the valence-band top. The defect's state in DD-RSH-CAM lies only 0.13 eV lower than it would with such holes in such bonds far away, so they are taken as the host's, and that method counts no charge from +4 up. Whether a charge more positive than 0 is stable isn't known.", "At each structure's end our DFT code searched for a lower electronic state, with the net spin free. The atoms were held in that search, so it can miss a state that is lower only once they have moved. For the states that count it found none more than 0.03 eV lower.", "At a charge of +4 the defect was also relaxed from the structure and spin that it has in HSE06, which gave no clearly lower state that it holds tightly.", "With r²SCAN, VASP also relaxed the states that are stable or nearly so in a larger supercell, of 190 atoms whose images lie 13.7 Å apart, and corrected them likewise. That changed their energies by +0.24 eV at +4, +0.20 eV at +3, +0.06 eV at +2, +0.01 eV at +1, −0.02 eV at 0 and +0.09 eV at −1. DD-RSH-CAM wasn't run in that cell, and its energies at those charges are given the same changes. Any other charge takes the change of the nearest one that was repeated without a trapped carrier. Where its own hole is spread and not trapped, that state takes the change of the one without it.", "As the Fermi level rises through the gap, the defect's charge seems to go from +4 to 0, then −1. (+4/0) isn't settled, and came out 1.83 eV above the valence-band top and 4.36 eV below the conduction-band bottom. It takes more than one electron at once (negative U), and there the charge +3 lies 0.04 eV higher, +2 lies 0.43 eV higher and +1 lies 0.16 eV higher. (0/−1) lies 5.64 eV above the valence-band top and 0.56 eV below the conduction-band bottom.", "Counting from the valence-band top, the study from r²SCAN's energies, in HSE06's gap of 5.0 eV, has (+4/+3) at 0.86 eV; (+3/0) at 0.93 eV. That puts (+4/+3) 4.17 eV and (+3/0) 4.10 eV below HSE06's conduction-band bottom. Not all of that study's levels are settled.", "At a charge of 0, it has 6 O at 2.19 to 2.37 Å, where Li had 6 O at 2.10 to 2.27 Å. At a charge of −1, with one unpaired electron and 91% of the atoms' spin on eight Nb, it has 6 O at 2.18 to 2.41 Å, where Li had 6 O at 2.10 to 2.27 Å. At a charge of +4, it has 6 O at 2.07 to 2.40 Å, where Li had 6 O at 2.10 to 2.27 Å, and lies 0.3 Å off the site, and one O atom has moved 2.0 Å off its site, and two O have formed a bond of 1.39 Å.", "At a charge of +2 it can rearrange, but the best such structure that was found misses being stable by 0.43 eV where it comes nearest: it has 5 O at 2.10 to 2.35 Å, where Li had 6 O at 2.10 to 2.27 Å (of which 1 O is now 2.68 Å away), and lies 0.4 Å off the site, and 2 O atoms have moved 0.8 to 1.0 Å off their sites, and two O have formed a bond of 1.44 Å.", "The defect's own relaxation in DD-RSH-CAM gained 0.54 eV at +4, 0.69 eV at +3, 0.27 eV at +2, 0.09 eV at +1, 0.01 eV at 0 and 0.04 eV at −1.", "The following capture's numbers are only for information, and aren't settled, since one of its two states isn't counted as stable. At a charge of +4 the defect can capture an electron from the conduction-band bottom, which frees 4.32 eV. Its luminescence isn't settled, since a carrier has a wide orbital, which in so small a cell gains too much by exchange with itself, so these numbers are only for information. The atoms then rearrange, by 13.0 amu^½ Å in mass-weighted distance, and give 3.66 eV to phonons, so the emission peaks at 0.67 eV. An atom moves by 1.5 Å or more, even to the nearest copy of the final structure. Any error in DD-RSH-CAM's gap passes into these energies. So this capture's relaxation may include a step from one well to another, which one pair of parabolas doesn't describe, and no phonon energy, Huang–Rhys factor, barrier or width is given. This capture is at the level (+4/+3), 1.87 eV above the valence-band top and 4.32 eV below the conduction-band bottom. That isn't among the levels above, since the state at a charge of +3 misses being stable by 0.04 eV where it comes nearest. In that state, with one unpaired electron and 93% of the atoms' spin on two O, it has 5 O at 2.11 to 2.55 Å, where Li had 6 O at 2.10 to 2.27 Å (of which 1 O is now 2.93 Å away), and lies 0.7 Å off the site, and one O atom has moved 1.2 Å off its site, and two O have formed a bond of 1.28 Å.", "The study in r²SCAN doesn't count a charge of −1, since a carrier is too loosely held there. By that study one electron traps itself in the perfect crystal, and gains 0.37 eV. So the last electron may belong or pass to the host, and that charge may not be stable."]}, "run_times": ["HSE06 single point, with a search for lower states, in our DFT code, 2 runs (80 atoms): 359 to 688 s each on 8 vCPUs (AMD EPYC).", "HSE06 relaxation, with a search for lower states, in our DFT code, 8 runs (80 atoms): 281 to 1,970 s each on 8 vCPUs (AMD EPYC, Intel Xeon).", "HSE06 band edges of the host in our DFT code (10 atoms): 14 s on 16 vCPUs (AMD EPYC).", "HSE06 relaxation of the host's own cell in our DFT code (10 atoms): 31 s on 8 vCPUs (AMD EPYC).", "HSE06 band edges of the host in our DFT code (10 atoms): 104 s on 8 vCPUs (Intel Xeon).", "DD-RSH-CAM single point, with a search for lower states, in our DFT code, 2 runs (80 atoms): 384 to 1,374 s each on 8 vCPUs (AMD EPYC, Intel Xeon).", "DD-RSH-CAM relaxation, with a search for lower states, in our DFT code, 9 runs (80 atoms): 386 to 5,356 s each on 8 vCPUs (AMD EPYC, Intel Xeon).", "DD-RSH-CAM band edges of the host in our DFT code (10 atoms): 30 s on 16 vCPUs (AMD EPYC).", "DD-RSH-CAM relaxation of the host's own cell in our DFT code (10 atoms): 57 s on 8 vCPUs (AMD EPYC).", "DD-RSH-CAM band edges of the host in our DFT code (10 atoms): 84 s on 8 vCPUs (Intel Xeon).", "HSE06 single point of a reference in our DFT code, 2 runs (1 atoms): 10 to 18 s each on 8 vCPUs (AMD EPYC).", "r²SCAN single point, with a search for lower states, in our DFT code, 4 runs (80 atoms): 29 to 279 s each on 8 vCPUs (AMD EPYC, Intel Xeon).", "r²SCAN single point of a reference in our DFT code, 2 runs (1 atoms): 3 to 4 s each on 8 vCPUs (AMD EPYC).", "G₀W₀ of the host in our DFT code (10 atoms): 11 s on 16 vCPUs (AMD EPYC).", "G₀W₀ of a doped supercell in our DFT code (80 atoms): 137 s on 16 vCPUs (Intel Xeon)."]}